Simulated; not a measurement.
{"formula": "NpTaO6", "space_group": "C2/m", "property": "electric field gradients and quadrupole couplings", "method": {"name": "r²SCAN", "program": "dft", "known_error": "In our tests on 74 crystals, 83 quadrupole couplings of various elements lay typically 10% from the measured ones, and within 25% four times in five, though small ones can be far off."}, "notes": ["The gradients are for atoms at rest. Vzz is the tensor's principal value of largest size. A coupling is the size of eQVzz/h, for the isotope's tabulated quadrupole moment Q (Stone, IAEA, INDC(NDS)-0833, 2021). A site's number counts its element's sites in the structure's order. The gradients are calculated with harder PAW data than usual, which can change the gradients at elements other than Np by about a tenth.", "Spin–orbit coupling is left out, which can move the gradients at and beside Np and Ta. In our tests it moved some heavy elements' by next to nothing, and Bi's in Bi₂Se₃ by over half.", "The remaining notes are on the crystal's structure and ground state.", "Where empty 5f levels set the gap, that in r²SCAN can be far narrower than a hybrid functional's, and we haven't tested it against measurement.", "With spin–orbit coupling a gap in r²SCAN is usually too narrow, so it needn't be nearer the real one than the gap without."], "structure": {"cell": {"a": 9.51, "b": 5.616, "c": 5.493, "beta": 125.21}, "sites": [["Np", "2a", 0, 0, 0], ["Ta", "2d", 0, 0.5, 0.5], ["O", "4i", 0.252, 0, 0.1748], ["O", "8j", 0.0389, 0.252, 0.2912]], "relaxed_in": "r²SCAN", "starting_structure": "a calculated one from the Alexandria database"}, "values": {"sites": {"Np": {"Vzz_1e21_V_per_m2": 2.88, "asymmetry": 0.21, "Vzz_axis": "towards a neighbouring O"}, "Ta": {"Vzz_1e21_V_per_m2": -0.94, "asymmetry": 0.17, "isotope": "181Ta", "quadrupole_coupling_size_MHz": 72.0, "highest_NQR_line_MHz": 15.4}, "O1": {"Vzz_1e21_V_per_m2": 4.12, "asymmetry": 0.07, "isotope": "17O", "quadrupole_coupling_size_MHz": 2.55, "highest_NQR_line_MHz": 0.765}, "O2": {"Vzz_1e21_V_per_m2": 4.08, "asymmetry": 0.02, "isotope": "17O", "quadrupole_coupling_size_MHz": 2.53, "highest_NQR_line_MHz": 0.758}}}, "ground_state": {"method": "r²SCAN", "program": "dft", "energy_above_hull_meV_per_atom": 128, "magnetic_order": "none"}, "run_times": {"this_property": ["r²SCAN single point with electric field gradients (8 atoms, 300 k-points, 800 eV cutoff): 47 s on 4 vCPUs (Intel Xeon)."]}}